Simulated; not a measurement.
{"formula": "Rb2B10O14(OH)4·H2O", "space_group": "P-1", "property": "relaxed structure and formation energy", "method": {"name": "r²SCAN", "program": "dft", "known_error": "On oxides and halides in our tests, it missed measured formation enthalpies by 0.07 eV per atom and volumes by 1% on average. Its competing phases and elements may have used any of our builds. Put on one zero, their energies agreed within 0.13 meV per atom in nine of ten, but about one magnetic run in fifty ended in another state."}, "notes": ["DFT took every step of the relaxation. No distortion of lower symmetry was looked for, except any that an order of spins or orbitals brings, so the crystal may be unstable against one.", "The hull is built from a list of measured and predicted phases of these elements, in the same method. Most of those were relaxed by a learned potential and then loosely by DFT, which in a few left the potential's cell as it was.", "A label such as Rb1 counts that element's sites, in the structure's order.", "The formation energy is relative to bcc Rb, H₂ molecules, α-rhombohedral B and O₂ molecules.", "Our list of phases has no other structure of this formula, so none was compared.", "The gap in r²SCAN is typically 20 to 30% too narrow, by our tests."], "caution": "Some of these results are doubtful; see the notes after them.", "values": {"formation_energy_eV_per_atom": -2.232, "energy_above_hull_meV_per_atom": 0, "cohesive_energy_eV_per_atom": 5.78, "band_gap_eV": 6.58, "gap_is_direct": false, "least_direct_gap_eV": 6.65, "density_g_per_cm3": 2.45, "volume_Å3_per_atom": 10.79, "magnetic_order": "none", "dimensions_of_bonding": 3, "is_polar": false, "nearest_neighbours_Å": {"H–O": 0.97, "B–O": 1.34, "Rb–O": 2.76}, "neighbours": {"Rb1": "9 O at 2.76 to 3.52 Å [3 more O at 3.81 to 3.89 Å]", "Rb2": "10 O at 2.94 to 3.41 Å [1 more O at 3.59 Å]", "H1, H2, H3 and H4": "1 O at 0.98 to 1.00 Å, facing 1 O at 1.63 to 1.73 Å (O–H···O 160 to 175°)", "H5": "1 O at 0.97 Å, facing 1 O at 2.16 Å (O–H···O 147°)", "H6": "1 O at 0.97 Å, facing 1 O at 1.92 Å (O–H···O 153°)", "B1, B2, B4, B5, B6, B7, B8 and B9": "3 O at 1.34 to 1.39 Å", "B3 and B10": "4 O at 1.46 to 1.48 Å", "O1, O8, O9, O11 and O15": "2 B at 1.35 to 1.47 Å (118 to 133° apart) and 1 Rb at 2.96 to 3.23 Å", "O2, O6, O12 and O13": "2 B at 1.34 to 1.47 Å (122 to 124° apart) and 2 Rb at 3.01 to 3.31 Å", "O3 and O10": "1 H at 0.97 to 1.00 Å and 1 B at 1.36 to 1.37 Å", "O4 and O17": "2 B at 1.35 to 1.47 Å (119 to 123° apart)", "O5": "2 H at 0.98 Å (106° apart) and 1 Rb at 3.20 Å", "O7 and O19": "1 H at 0.97 to 0.98 Å, 1 B at 1.36 Å and 1 Rb at 2.76 to 2.94 Å", "O14, O16 and O18": "2 B at 1.35 to 1.48 Å (118 to 123° apart) and 1 Rb at 3.40 to 3.52 Å"}, "shortest_distances_of_other_pairs_Å": {"Rb–B": 3.46}, "lowest_mixture_of_other_formulas": [{"formula": "RbB5O7(OH)2·H2O", "space_group": "P2_1/c", "share_of_atoms": 0.811, "formation_energy_eV_per_atom": -2.145, "structure_is_by_analogy": true}, {"formula": "RbB5O8", "space_group": "Pbca", "share_of_atoms": 0.189, "formation_energy_eV_per_atom": -2.593, "structure_is_from": "the Materials Project"}], "energy_above_that_mixture_meV_per_atom": -2}, "measured": ["The calculation began from the structure of COD 1533683 (Kristallografiya 48, 634, 2003).", "Measured: volume 10.92 Å³/atom (diffraction)."], "structure": {"cell": {"a": 7.602, "b": 9.236, "c": 12.104, "alpha": 99.62, "beta": 106.99, "gamma": 91.56}, "sites": [["Rb", "2i", 0.0097, 0.4564, 0.2426], ["Rb", "2i", 0.4026, 0.2087, 0.7092], ["H", "2i", 0.0861, 0.8272, 0.5934], ["H", "2i", 0.1207, 0.3694, 0.4984], ["H", "2i", 0.2824, 0.8503, 0.7758], ["H", "2i", 0.1464, 0.9742, 0.7794], ["H", "2i", 0.2406, 0.1133, 0.1312], ["H", "2i", 0.3596, 0.9158, 0.0225], ["B", "2i", 0.0838, 0.146, 0.9738], ["B", "2i", 0.0871, 0.8415, 0.4334], ["B", "2i", 0.0973, 0.8392, 0.2307], ["B", "2i", 0.1335, 0.6723, 0.0578], ["B", "2i", 0.2787, 0.0259, 0.3992], ["B", "2i", 0.3108, 0.5431, 0.5588], ["B", "2i", 0.325, 0.4572, 0.0587], ["B", "2i", 0.4626, 0.2564, 0.3995], ["B", "2i", 0.4891, 0.7415, 0.9689], ["B", "2i", 0.4924, 0.6361, 0.7659], ["O", "2i", 0.007, 0.742, 0.9799], ["O", "2i", 0.02, 0.7873, 0.3166], ["O", "2i", 0.0276, 0.7762, 0.5106], ["O", "2i", 0.0512, 0.1054, 0.8569], ["O", "2i", 0.1991, 0.9093, 0.7266], ["O", "2i", 0.1752, 0.7147, 0.1745], ["O", "2i", 0.1899, 0.4425, 0.4738], ["O", "2i", 0.2106, 0.965, 0.4768], ["O", "2i", 0.205, 0.5529, 0.0057], ["O", "2i", 0.2125, 0.0762, 0.0473], ["O", "2i", 0.2422, 0.9598, 0.2861], ["O", "2i", 0.3403, 0.5445, 0.6753], ["O", "2i", 0.3775, 0.4613, 0.1752], ["O", "2i", 0.3838, 0.3541, 0.9831], ["O", "2i", 0.3893, 0.1537, 0.4476], ["O", "2i", 0.4097, 0.2636, 0.2838], ["O", "2i", 0.4026, 0.6452, 0.5195], ["O", "2i", 0.4154, 0.7276, 0.8509], ["O", "2i", 0.4432, 0.8427, 0.0495]], "relaxed_in": "r²SCAN", "before_relaxation": {"source": "a measured one from the Crystallography Open Database", "space_group": "P-1", "cell": {"a": 7.679, "b": 9.253, "c": 12.053, "alpha": 98.55, "beta": 106.8, "gamma": 91.71}, "sites": [["Rb", "2i", 0.0107, 0.4512, 0.243], ["Rb", "2i", 0.4054, 0.2195, 0.7099], ["H", "2i", 0.0622, 0.8041, 0.6016], ["H", "2i", 0.1312, 0.3992, 0.4899], ["H", "2i", 0.2187, 0.798, 0.7869], ["H", "2i", 0.2314, 0.9336, 0.7292], ["H", "2i", 0.2345, 0.1381, 0.107], ["H", "2i", 0.3555, 0.8851, 0.0452], ["B", "2i", 0.081, 0.1449, 0.9732], ["B", "2i", 0.0812, 0.8365, 0.4344], ["B", "2i", 0.0972, 0.8377, 0.232], ["B", "2i", 0.1352, 0.6723, 0.0589], ["B", "2i", 0.2748, 0.0203, 0.4001], ["B", "2i", 0.3159, 0.5518, 0.56], ["B", "2i", 0.3227, 0.456, 0.0582], ["B", "2i", 0.4585, 0.2508, 0.3996], ["B", "2i", 0.4941, 0.744, 0.9712], ["B", "2i", 0.4964, 0.6406, 0.7658], ["O", "2i", 0.007, 0.7413, 0.979], ["O", "2i", 0.0211, 0.7832, 0.3167], ["O", "2i", 0.0215, 0.7701, 0.5094], ["O", "2i", 0.0478, 0.1059, 0.8566], ["O", "2i", 0.1428, 0.8685, 0.7334], ["O", "2i", 0.1766, 0.7113, 0.175], ["O", "2i", 0.1969, 0.4506, 0.4756], ["O", "2i", 0.2042, 0.9605, 0.4773], ["O", "2i", 0.2049, 0.5517, 0.005], ["O", "2i", 0.2092, 0.0744, 0.0472], ["O", "2i", 0.2433, 0.9546, 0.2873], ["O", "2i", 0.3456, 0.5505, 0.6759], ["O", "2i", 0.3751, 0.4581, 0.1741], ["O", "2i", 0.3829, 0.3542, 0.9815], ["O", "2i", 0.3855, 0.1478, 0.4485], ["O", "2i", 0.4066, 0.2582, 0.2836], ["O", "2i", 0.407, 0.6522, 0.5198], ["O", "2i", 0.4218, 0.7325, 0.8527], ["O", "2i", 0.4472, 0.843, 0.0511]]}}, "notes_on_the_results": {"notes": ["The crystal's relaxation moved far from the starting structure.", "Through its 3 to 4 O, each B shares corners with 2 to 4 B (B–O–B 118 to 133°). That count leaves out Rb.", "Started from a learned potential's guess instead, DFT ends with 10 of the 74 atoms over 0.15 Å from the places that are given, by up to 0.87 Å for O. That is 35 meV lower for all 74 atoms together.", "No moments survive from a start with parallel spins.", "The band gap is indirect, from the zone-boundary point k = (0.5, 0, −0.5) to Γ. The least direct gap lies at Γ. Here k is in the reciprocal axes of the conventional cell."]}, "run_times": {"relaxation_and_ground_state": ["The learned potential PET-MAD, first guess at the structure, which DFT may not use (74 atoms): 35 s on 4 vCPUs (Intel Xeon).", "r²SCAN single point, 4 runs (74 atoms): from 11 s (12 k-points, spin-polarised) to 23 s (60 k-points) on 16 vCPUs, summing to 77 s.", "r²SCAN relaxation, 3 runs (74 atoms, 12 k-points): from 12 s (5 steps) to 46 s (10 steps) on 16 vCPUs, summing to 77 s.", "r²SCAN single point with band energies, 2 runs (74 atoms, 12 k-points): 10 s (bands at 15 k-points) and 67 s (bands at 86 k-points) on 16 vCPUs.", "Together these used 64 vCPU-minutes."]}}